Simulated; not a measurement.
{"formula": "La2CuInSe4", "space_group": "Cmcm", "property": "effective masses", "method": {"name": "r²SCAN+rVV10 without spin–orbit coupling or phonons, as the bare bands' conductivity masses, averaged over each edge's carriers at 300 K", "program": "The DFT code and BoltzTraP2 26.3.1", "known_error": "In our tests against HSE06 with spin–orbit coupling, r²SCAN's mean masses were 8% off for the electrons of 12 semiconductors and 13% off for the holes of nine, which were mostly too light."}, "notes": ["A carrier's mass is the harmonic mean over directions.", "The distance to the next band is the least at one k-point, among the states within 0.1 eV of the edge.", "Values are capped at 50 mₑ. A heavier mass is only rough, and the interpolation's noise can make it far too light.", "Coordinates of k are in the reciprocal axes of the conventional cell.", "The remaining notes are on the crystal's structure and ground state.", "r²SCAN+rVV10 puts Cu's and Ag's filled d levels too high, so such a compound's gap is typically 0.6 to 1.1 eV too narrow, and can close."], "structure": {"cell": {"a": 4.247, "b": 14.494, "c": 14.606}, "sites": [["La", "8f", 0, 0.3649, 0.0628], ["Cu", "4c", 0, 0.8403, 0.25], ["In", "4c", 0, 0.107, 0.25], ["Se", "4a", 0, 0, 0], ["Se", "4c", 0, 0.4354, 0.25], ["Se", "8f", 0, 0.2668, 0.6197]], "relaxed_in": "r²SCAN+rVV10", "starting_structure": "a calculated one from the Open Quantum Materials Database"}, "values": {"electron_mass_mₑ": 0.81, "electron_masses_by_direction_mₑ": {"along a": 0.38, "along b": 0.98, "along c": "over 50"}, "electron_density_of_states_mass_mₑ": 1.8, "effective_density_of_conduction_states_at_300_K_per_cm3": 6.2e+19, "conduction_bottom_at": "zone-boundary point k = (0, 1, 0)", "distance_to_the_next_conduction_band_eV": 0.0, "hole_mass_mₑ": 1.0, "hole_masses_by_direction_mₑ": {"along b": 0.73, "along a": 0.88, "along c": 2.4}, "hole_density_of_states_mass_mₑ": 1.0, "effective_density_of_valence_states_at_300_K_per_cm3": 2.7e+19, "valence_top_at": "Γ", "distance_to_the_next_valence_band_eV": 0.0}, "ground_state": {"method": "r²SCAN+rVV10", "program": "dft", "energy_above_hull_meV_per_atom": 115, "magnetic_order": "none"}, "notes_on_the_results": {"notes": ["Electrons, whose edge lies at the zone-boundary point k = (0, 1, 0): 0.38 mₑ along a, 0.98 along b and 59 along c, with a harmonic mean of 0.81. Their density-of-states mass, with all bands and valleys, is 1.83 mₑ. At the edge's own wavevector, the next band lies 0.01 eV higher. Among the states within 0.1 eV of the edge, that vertical distance falls to zero."]}, "run_times": {"this_property": ["r²SCAN+rVV10 single point with band energies, 6 runs (16 atoms, 80 k-points): from 9 s (bands at 40 k-points) to 69 s (bands at 320 k-points) on 16 vCPUs (AMD EPYC), summing to 3.5 min.", "BoltzTraP2, band interpolation and Boltzmann transport (16 atoms, 6 bands, 436 irreducible k-points): 19 s on 4 vCPUs (AMD EPYC).", "Together these used 56 vCPU-minutes."]}}